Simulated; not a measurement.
{"formula": "CuAsSe2", "space_group": "Cm", "property": "Bader charges", "method": {"name": "r²SCAN+rVV10, with Bader's analysis of the density", "program": "our DFT code", "known_error": "In our tests on over 100 crystals, our DFT code's and VASP's mean charges of an element differed by 0.01 e in the median, and by about 0.3 e at most, in perchlorates, where our DFT code's match a calculation with all the electrons."}, "notes": ["Sites are numbered by element in the order of the structure's list, and are given only where an element's atoms differ by 0.05 e or more.", "A Bader charge is not an oxidation state: in a salt it's usually smaller, and in an alloy it also counts how the atoms share the space.", "Our own script averages the atoms' charges, and gives any maximum of the density on a bond between two like atoms of a non-metal or metalloid to those atoms.", "Electrons between the atoms, as in an electride, count as an atom's unless the density has a maximum there.", "The remaining notes are on the crystal's structure and ground state.", "r²SCAN+rVV10 puts Cu's and Ag's filled d levels too high, so such a compound's gap is typically 0.6 to 1.1 eV too narrow, and can close."], "caution": "The crystal's structure or ground state is in some doubt; see the notes after the results.", "structure": {"cell": {"a": 11.334, "b": 3.74, "c": 4.547, "beta": 94.95}, "sites": [["Cu", "2a", 0, 0, 0], ["As", "2a", 0.3642, 0, 0.6302], ["Se", "2a", 0.571, 0, 0.7468], ["Se", "2a", 0.8316, 0, 0.2536]], "relaxed_in": "r²SCAN+rVV10", "starting_structure": "a calculated one from the Alexandria database"}, "values": {"mean_charges_e": {"Cu": 0.41, "As": 0.47, "Se": -0.44}, "charges_of_unlike_sites_e": {"Se1": -0.48, "Se2": -0.4}, "mean_basin_volumes_Å3": {"Cu": 16.4, "As": 21.4, "Se": 29.1}}, "ground_state": {"method": "r²SCAN+rVV10", "program": "our DFT code", "energy_above_hull_meV_per_atom": 116, "magnetic_order": "none"}, "notes_on_the_results": {"notes": ["The remaining notes are on the crystal's structure and ground state.", "Another structure of this formula, one built by analogy with a form of CuSbSe₂, in space group Pnma, lies 93 meV per atom below the crystal."]}, "run_times": {"this_property": ["Our DFT code, r²SCAN+rVV10 single point with Bader charges (4 atoms, 2,376 k-points): 38 s on 16 vCPUs (Intel Xeon)."]}}